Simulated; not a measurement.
{"formula": "HfZrNi", "space_group": "Ima2", "property": "plasma frequency and Fermi velocity", "method": {"name": "r²SCAN", "program": "The DFT code and BoltzTraP2 26.3.1", "known_error": "In our tests on 28 metals, its plasma frequencies missed the measured ones by 13% in the median and were mostly too high, most of all in the magnets Fe and FeSn, at 1.7 and 2.6 times the measured."}, "notes": ["BoltzTraP2 interpolated the bands from 6346 irreducible k-points. The sums over the Fermi surface are at 300 K, without spin–orbit coupling. The plasma frequency is Drude's, unscreened. All electrons are taken to have one mean free path λ, which isn't calculated. Correlations that make electrons heavier are left out."], "values": {"plasma_frequency_eV": 2.4, "rms_fermi_velocity_1e5_m_per_s": 2.13, "resistivity_times_mean_free_path_1e-16_ohm_m2": 20.1, "lowest_plasma_frequency_eV": 2.31, "highest_plasma_frequency_eV": 2.54, "resistivity_times_mean_free_path_along_best_axis_1e-16_ohm_m2": 18.4, "resistivity_times_mean_free_path_along_worst_axis_1e-16_ohm_m2": 21.8}, "structure": {"cell": {"a": 5.237, "b": 6.451, "c": 6.4}, "sites": [["Hf", "4b", 0.25, 0.1649, 0], ["Zr", "4b", 0.25, 0.6638, 0.1706], ["Ni", "4a", 0, 0, 0.3325]], "relaxed_in": "r²SCAN", "starting_structure": "a calculated one from the Alexandria database"}, "ground_state": {"method": "r²SCAN", "program": "dft", "energy_above_hull_meV_per_atom": 26, "magnetic_order": "none"}, "notes_on_the_results": {"notes": ["The plasma frequency is 2.54 eV along b, 2.34 along a and 2.31 along c, with a root mean square of 2.40. On their own k-mesh, these sums have 0.87 states per eV and atom at the Fermi level.", "The resistivity times λ is 18.4 × 10⁻¹⁶ Ω m² along b, 20.3 along a and 21.8 along c, with a harmonic mean of 20.1.", "The remaining notes are on the crystal's structure and ground state.", "Another structure of this formula, one from Alexandria in space group Fmmm, lies 7 meV per atom below the crystal."]}, "run_times": {"this_property": ["r²SCAN single point with band energies (6 atoms, 384 k-points, bands at 125 k-points): 30 s on 4 vCPUs (Intel Xeon).", "r²SCAN single point with band energies, 12 runs (6 atoms, 384 k-points): from 10 s (bands at 317 k-points) to 42 s (bands at 1,586 k-points) on 16 vCPUs, summing to 5.1 min.", "BoltzTraP2, band interpolation and Boltzmann transport, 4 runs (6 atoms, 8 bands): from 5 s (125 irreducible k-points) to 28 s (2,197 irreducible k-points) on 4 vCPUs (AMD EPYC), summing to 44 s.", "BoltzTraP2, band interpolation and Boltzmann transport (6 atoms, 8 bands, 6,346 irreducible k-points): 2.8 min on 32 vCPUs (AMD EPYC).", "Together these used 2.9 vCPU-hours."]}}